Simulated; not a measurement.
{"series": "Core levels after adsorption of CCTBA on hydroxylated SiO₂", "what_changes": "its form and face", "about": "These values are gathered from the members' own records, and the series may have further members that aren't given here. A pair of members is compared in the methods that have both. The methods disagree on it if two put it in opposite orders, each by more than any stated margin, and it's otherwise too close to tell if one is within that margin. Signs are counted likewise. A percentage is null where the mean size is within the margin. Agreement between methods doesn't show that they're right.", "quantities": [{"quantity": "Co 2p3/2 binding energy from the clean face's vacuum level, in eV", "methods_and_checks": ["Plane-wave PAW DFT in VASP 6.6.1, as the difference of total energies with and without a core hole, corrected on a surface for the hole's periodic images. Each functional takes the same structure, which r²SCAN+rVV10 in our DFT code relaxed, mostly from a learned potential's proposal. Each element's binding energies are tied to one measured line, so the functionals' agreement on their size shows little, and it's their changes between members that test them. The runs have a frozen core, and on our test molecules r²SCAN's 2p shifts of Al, Si, P and S were on average 6 to 7% larger than all-electron PySCF's, by up to 0.6 eV, and some metals' were off by as large a share or more. A small shift whose initial- and final-state parts nearly cancel can be off by a larger one. A member with unlike atoms of an element gives the sort that its note names. Unless the quantity names an element, that atom can be of another element from one member to the next, as the one that binds comes first. Outside metals each face has its own zero, its vacuum level, so a change of binding energy between faces includes that of their potentials, and spectra wouldn't show it as it stands. Members can differ in their site and coverage, and their own records have the known errors."], "members": [{"member": "α-cristobalite SiO₂(101) with 4.9 single silanols per nm²", "note": "2p3/2 of Co in CCTBA (which has no bond to the surface), bonded to 5 C and Co; its sort is unchecked against measurements", "r²SCAN": 786.53, "HSE06": 786.32, "PBEsol": 786.48}, {"member": "amorphous SiO₂ with 4.1 OH per nm²", "note": "2p3/2 of Co in CCTBA (which has no bond to the surface), bonded to 5 C and Co; its sort is unchecked against measurements", "r²SCAN": 786.21, "HSE06": 786.03, "PBEsol": 786.15}], "agreement": {"margin": 0.1, "all methods": {"on_each_member's_sign": {"agree": 2, "disagree": 0}, "on_each_pair's_order": {"agree": 1, "disagree": 0}}, "HSE06 against r²SCAN": {"on_each_member's_sign": {"agree": 2, "disagree": 0}, "on_each_pair's_order": {"agree": 1, "disagree": 0}, "mean_difference": -0.195, "mean_absolute_difference_as_percent_of_the_mean_size": 0.0, "mean_absolute_difference_in_changes_between_members_as_percent_of_their_mean_size": 9.4}, "PBEsol against r²SCAN": {"on_each_member's_sign": {"agree": 2, "disagree": 0}, "on_each_pair's_order": {"agree": 1, "disagree": 0}, "mean_difference": -0.055, "mean_absolute_difference_as_percent_of_the_mean_size": 0.0, "mean_absolute_difference_in_changes_between_members_as_percent_of_their_mean_size": 3.1}}}, {"quantity": "shift from free CCTBA's Co bonded to 5 C and Co, in eV", "methods_and_checks": ["Plane-wave PAW DFT in VASP 6.6.1, as the difference of total energies with and without a core hole, corrected on a surface for the hole's periodic images. Each functional takes the same structure, which r²SCAN+rVV10 in our DFT code relaxed, mostly from a learned potential's proposal. Each element's binding energies are tied to one measured line, so the functionals' agreement on their size shows little, and it's their changes between members that test them. The runs have a frozen core, and on our test molecules r²SCAN's 2p shifts of Al, Si, P and S were on average 6 to 7% larger than all-electron PySCF's, by up to 0.6 eV, and some metals' were off by as large a share or more. A small shift whose initial- and final-state parts nearly cancel can be off by a larger one. A member with unlike atoms of an element gives the sort that its note names. Unless the quantity names an element, that atom can be of another element from one member to the next, as the one that binds comes first. Outside metals each face has its own zero, its vacuum level, so a change of binding energy between faces includes that of their potentials, and spectra wouldn't show it as it stands. Members can differ in their site and coverage, and their own records have the known errors."], "members": [{"member": "α-cristobalite SiO₂(101) with 4.9 single silanols per nm²", "note": "2p3/2 of Co in CCTBA (which has no bond to the surface), bonded to 5 C and Co; counted from free CCTBA's Co bonded to 5 C and Co; its sort is unchecked against measurements", "r²SCAN": -0.34, "HSE06": -0.34, "PBEsol": -0.38}, {"member": "amorphous SiO₂ with 4.1 OH per nm²", "note": "2p3/2 of Co in CCTBA (which has no bond to the surface), bonded to 5 C and Co; counted from free CCTBA's Co bonded to 5 C and Co; its sort is unchecked against measurements", "r²SCAN": -0.66, "HSE06": -0.63, "PBEsol": -0.71}], "agreement": {"margin": 0.1, "all methods": {"on_each_member's_sign": {"agree": 2, "disagree": 0}, "on_each_pair's_order": {"agree": 1, "disagree": 0}}, "HSE06 against r²SCAN": {"on_each_member's_sign": {"agree": 2, "disagree": 0}, "on_each_pair's_order": {"agree": 1, "disagree": 0}, "mean_difference": 0.015, "mean_absolute_difference_as_percent_of_the_mean_size": 3.0, "mean_absolute_difference_in_changes_between_members_as_percent_of_their_mean_size": 9.4}, "PBEsol against r²SCAN": {"on_each_member's_sign": {"agree": 2, "disagree": 0}, "on_each_pair's_order": {"agree": 1, "disagree": 0}, "mean_difference": -0.045, "mean_absolute_difference_as_percent_of_the_mean_size": 9.0, "mean_absolute_difference_in_changes_between_members_as_percent_of_their_mean_size": 3.1}}}, {"quantity": "O 1s binding energy from the clean face's vacuum level, in eV", "methods_and_checks": ["Plane-wave PAW DFT in VASP 6.6.1, as the difference of total energies with and without a core hole, corrected on a surface for the hole's periodic images. Each functional takes the same structure, which r²SCAN+rVV10 in our DFT code relaxed, mostly from a learned potential's proposal. Each element's binding energies are tied to one measured line, so the functionals' agreement on their size shows little, and it's their changes between members that test them. The runs have a frozen core, and on our test molecules r²SCAN's 2p shifts of Al, Si, P and S were on average 6 to 7% larger than all-electron PySCF's, by up to 0.6 eV, and some metals' were off by as large a share or more. A small shift whose initial- and final-state parts nearly cancel can be off by a larger one. A member with unlike atoms of an element gives the sort that its note names. Unless the quantity names an element, that atom can be of another element from one member to the next, as the one that binds comes first. Outside metals each face has its own zero, its vacuum level, so a change of binding energy between faces includes that of their potentials, and spectra wouldn't show it as it stands. Members can differ in their site and coverage, and their own records have the known errors."], "members": [{"member": "α-cristobalite SiO₂(101) with 4.9 single silanols per nm²", "note": "1s of O in CCTBA (which has no bond to the surface), bonded to C; its sort is unchecked against measurements", "r²SCAN": 539.13, "HSE06": 539.12, "PBEsol": 539.12}, {"member": "amorphous SiO₂ with 4.1 OH per nm²", "note": "1s of O in CCTBA (which has no bond to the surface), bonded to C; its sort is unchecked against measurements", "r²SCAN": 538.93, "HSE06": 538.92, "PBEsol": 538.91}], "agreement": {"margin": 0.1, "all methods": {"on_each_member's_sign": {"agree": 2, "disagree": 0}, "on_each_pair's_order": {"agree": 1, "disagree": 0}}, "HSE06 against r²SCAN": {"on_each_member's_sign": {"agree": 2, "disagree": 0}, "on_each_pair's_order": {"agree": 1, "disagree": 0}, "mean_difference": -0.01, "mean_absolute_difference_as_percent_of_the_mean_size": 0.0, "mean_absolute_difference_in_changes_between_members_as_percent_of_their_mean_size": 0.0}, "PBEsol against r²SCAN": {"on_each_member's_sign": {"agree": 2, "disagree": 0}, "on_each_pair's_order": {"agree": 1, "disagree": 0}, "mean_difference": -0.015, "mean_absolute_difference_as_percent_of_the_mean_size": 0.0, "mean_absolute_difference_in_changes_between_members_as_percent_of_their_mean_size": 5.0}}}, {"quantity": "shift from free CCTBA's O bonded to C, in eV", "methods_and_checks": ["Plane-wave PAW DFT in VASP 6.6.1, as the difference of total energies with and without a core hole, corrected on a surface for the hole's periodic images. Each functional takes the same structure, which r²SCAN+rVV10 in our DFT code relaxed, mostly from a learned potential's proposal. Each element's binding energies are tied to one measured line, so the functionals' agreement on their size shows little, and it's their changes between members that test them. The runs have a frozen core, and on our test molecules r²SCAN's 2p shifts of Al, Si, P and S were on average 6 to 7% larger than all-electron PySCF's, by up to 0.6 eV, and some metals' were off by as large a share or more. A small shift whose initial- and final-state parts nearly cancel can be off by a larger one. A member with unlike atoms of an element gives the sort that its note names. Unless the quantity names an element, that atom can be of another element from one member to the next, as the one that binds comes first. Outside metals each face has its own zero, its vacuum level, so a change of binding energy between faces includes that of their potentials, and spectra wouldn't show it as it stands. Members can differ in their site and coverage, and their own records have the known errors."], "members": [{"member": "α-cristobalite SiO₂(101) with 4.9 single silanols per nm²", "note": "1s of O in CCTBA (which has no bond to the surface), bonded to C; counted from free CCTBA's O bonded to C; its sort is unchecked against measurements", "r²SCAN": -0.39, "HSE06": -0.39, "PBEsol": -0.42}, {"member": "amorphous SiO₂ with 4.1 OH per nm²", "note": "1s of O in CCTBA (which has no bond to the surface), bonded to C; counted from free CCTBA's O bonded to C; its sort is unchecked against measurements", "r²SCAN": -0.59, "HSE06": -0.59, "PBEsol": -0.63}], "agreement": {"margin": 0.1, "all methods": {"on_each_member's_sign": {"agree": 2, "disagree": 0}, "on_each_pair's_order": {"agree": 1, "disagree": 0}}, "HSE06 against r²SCAN": {"on_each_member's_sign": {"agree": 2, "disagree": 0}, "on_each_pair's_order": {"agree": 1, "disagree": 0}, "mean_difference": 0.0, "mean_absolute_difference_as_percent_of_the_mean_size": 0.0, "mean_absolute_difference_in_changes_between_members_as_percent_of_their_mean_size": 0.0}, "PBEsol against r²SCAN": {"on_each_member's_sign": {"agree": 2, "disagree": 0}, "on_each_pair's_order": {"agree": 1, "disagree": 0}, "mean_difference": -0.035, "mean_absolute_difference_as_percent_of_the_mean_size": 7.1, "mean_absolute_difference_in_changes_between_members_as_percent_of_their_mean_size": 5.0}}}, {"quantity": "C 1s binding energy from the clean face's vacuum level, in eV", "methods_and_checks": ["Plane-wave PAW DFT in VASP 6.6.1, as the difference of total energies with and without a core hole, corrected on a surface for the hole's periodic images. Each functional takes the same structure, which r²SCAN+rVV10 in our DFT code relaxed, mostly from a learned potential's proposal. Each element's binding energies are tied to one measured line, so the functionals' agreement on their size shows little, and it's their changes between members that test them. The runs have a frozen core, and on our test molecules r²SCAN's 2p shifts of Al, Si, P and S were on average 6 to 7% larger than all-electron PySCF's, by up to 0.6 eV, and some metals' were off by as large a share or more. A small shift whose initial- and final-state parts nearly cancel can be off by a larger one. A member with unlike atoms of an element gives the sort that its note names. Unless the quantity names an element, that atom can be of another element from one member to the next, as the one that binds comes first. Outside metals each face has its own zero, its vacuum level, so a change of binding energy between faces includes that of their potentials, and spectra wouldn't show it as it stands. Members can differ in their site and coverage, and their own records have the known errors."], "members": [{"member": "α-cristobalite SiO₂(101) with 4.9 single silanols per nm²", "note": "1s of C in CCTBA (which has no bond to the surface), bonded to H, C and 2 Co; its sort is unchecked against measurements", "r²SCAN": 289.7, "HSE06": 289.64, "PBEsol": 289.85}, {"member": "amorphous SiO₂ with 4.1 OH per nm²", "note": "1s of C in CCTBA (which has no bond to the surface), bonded to O and Co; its own record has a doubt; its sort is unchecked against measurements. Its energy was slow to settle, probably as electrons drifted into a level that the hole pulls down, so every functional's value may include some or all of that transfer.", "HSE06": 293.04, "PBEsol": 292.65}]}, {"quantity": "shift from free CCTBA's C bonded to H, C and 2 Co, in eV", "methods_and_checks": ["Plane-wave PAW DFT in VASP 6.6.1, as the difference of total energies with and without a core hole, corrected on a surface for the hole's periodic images. Each functional takes the same structure, which r²SCAN+rVV10 in our DFT code relaxed, mostly from a learned potential's proposal. Each element's binding energies are tied to one measured line, so the functionals' agreement on their size shows little, and it's their changes between members that test them. The runs have a frozen core, and on our test molecules r²SCAN's 2p shifts of Al, Si, P and S were on average 6 to 7% larger than all-electron PySCF's, by up to 0.6 eV, and some metals' were off by as large a share or more. A small shift whose initial- and final-state parts nearly cancel can be off by a larger one. A member with unlike atoms of an element gives the sort that its note names. Unless the quantity names an element, that atom can be of another element from one member to the next, as the one that binds comes first. Outside metals each face has its own zero, its vacuum level, so a change of binding energy between faces includes that of their potentials, and spectra wouldn't show it as it stands. Members can differ in their site and coverage, and their own records have the known errors."], "members": [{"member": "α-cristobalite SiO₂(101) with 4.9 single silanols per nm²", "note": "1s of C in CCTBA (which has no bond to the surface), bonded to H, C and 2 Co; counted from free CCTBA's C bonded to H, C and 2 Co; its sort is unchecked against measurements", "r²SCAN": -0.49, "HSE06": -0.47, "PBEsol": -0.53}, {"member": "amorphous SiO₂ with 4.1 OH per nm²", "note": "1s of C in CCTBA (which has no bond to the surface), bonded to H, C and 2 Co; counted from free CCTBA's C bonded to H, C and 2 Co; its sort is unchecked against measurements", "r²SCAN": -0.6, "HSE06": -0.6, "PBEsol": -0.64}], "agreement": {"margin": 0.1, "all methods": {"on_each_member's_sign": {"agree": 2, "disagree": 0}, "on_each_pair's_order": {"agree": 1, "disagree": 0}}, "HSE06 against r²SCAN": {"on_each_member's_sign": {"agree": 2, "disagree": 0}, "on_each_pair's_order": {"agree": 1, "disagree": 0}, "mean_difference": 0.01, "mean_absolute_difference_as_percent_of_the_mean_size": 1.8, "mean_absolute_difference_in_changes_between_members_as_percent_of_their_mean_size": 18.2}, "PBEsol against r²SCAN": {"on_each_member's_sign": {"agree": 2, "disagree": 0}, "on_each_pair's_order": {"agree": 1, "disagree": 0}, "mean_difference": -0.04, "mean_absolute_difference_as_percent_of_the_mean_size": 7.3, "mean_absolute_difference_in_changes_between_members_as_percent_of_their_mean_size": 0.0}}}, {"quantity": "shift from free CCTBA's C bonded to O and Co, in eV", "methods_and_checks": ["Plane-wave PAW DFT in VASP 6.6.1, as the difference of total energies with and without a core hole, corrected on a surface for the hole's periodic images. Each functional takes the same structure, which r²SCAN+rVV10 in our DFT code relaxed, mostly from a learned potential's proposal. Each element's binding energies are tied to one measured line, so the functionals' agreement on their size shows little, and it's their changes between members that test them. The runs have a frozen core, and on our test molecules r²SCAN's 2p shifts of Al, Si, P and S were on average 6 to 7% larger than all-electron PySCF's, by up to 0.6 eV, and some metals' were off by as large a share or more. A small shift whose initial- and final-state parts nearly cancel can be off by a larger one. A member with unlike atoms of an element gives the sort that its note names. Unless the quantity names an element, that atom can be of another element from one member to the next, as the one that binds comes first. Outside metals each face has its own zero, its vacuum level, so a change of binding energy between faces includes that of their potentials, and spectra wouldn't show it as it stands. Members can differ in their site and coverage, and their own records have the known errors."], "members": [{"member": "α-cristobalite SiO₂(101) with 4.9 single silanols per nm²", "note": "1s of C in CCTBA (which has no bond to the surface), bonded to O and Co; counted from free CCTBA's C bonded to O and Co; its own record has a doubt; its sort is unchecked against measurements. Its energy was slow to settle, probably as electrons drifted into a level that the hole pulls down, so every functional's value may include some or all of that transfer. Of its like atoms that share a line, only the one with the hole gives the shift. They differ in the gas, so a step to another member can include a change of atom.", "HSE06": -0.28, "PBEsol": -0.33}, {"member": "amorphous SiO₂ with 4.1 OH per nm²", "note": "1s of C in CCTBA (which has no bond to the surface), bonded to O and Co; counted from free CCTBA's C bonded to O and Co (the mean of 6 such atoms, at 293.23 eV in r²SCAN, which lie from 293.15 to 293.38); its own record has a doubt; its sort is unchecked against measurements. Its energy was slow to settle, probably as electrons drifted into a level that the hole pulls down, so every functional's value may include some or all of that transfer.", "PBEsol": -0.59}]}, {"quantity": "shift from free CCTBA's C bonded to 2 C and 2 Co, in eV", "methods_and_checks": ["Plane-wave PAW DFT in VASP 6.6.1, as the difference of total energies with and without a core hole, corrected on a surface for the hole's periodic images. Each functional takes the same structure, which r²SCAN+rVV10 in our DFT code relaxed, mostly from a learned potential's proposal. Each element's binding energies are tied to one measured line, so the functionals' agreement on their size shows little, and it's their changes between members that test them. The runs have a frozen core, and on our test molecules r²SCAN's 2p shifts of Al, Si, P and S were on average 6 to 7% larger than all-electron PySCF's, by up to 0.6 eV, and some metals' were off by as large a share or more. A small shift whose initial- and final-state parts nearly cancel can be off by a larger one. A member with unlike atoms of an element gives the sort that its note names. Unless the quantity names an element, that atom can be of another element from one member to the next, as the one that binds comes first. Outside metals each face has its own zero, its vacuum level, so a change of binding energy between faces includes that of their potentials, and spectra wouldn't show it as it stands. Members can differ in their site and coverage, and their own records have the known errors."], "members": [{"member": "α-cristobalite SiO₂(101) with 4.9 single silanols per nm²", "note": "1s of C in CCTBA (which has no bond to the surface), bonded to 2 C and 2 Co; counted from free CCTBA's C bonded to 2 C and 2 Co; its sort is unchecked against measurements", "r²SCAN": -0.39, "HSE06": -0.37, "PBEsol": -0.42}, {"member": "amorphous SiO₂ with 4.1 OH per nm²", "note": "1s of C in CCTBA (which has no bond to the surface), bonded to 2 C and 2 Co; counted from free CCTBA's C bonded to 2 C and 2 Co; its sort is unchecked against measurements", "r²SCAN": -0.61, "HSE06": -0.61, "PBEsol": -0.65}], "agreement": {"margin": 0.1, "all methods": {"on_each_member's_sign": {"agree": 2, "disagree": 0}, "on_each_pair's_order": {"agree": 1, "disagree": 0}}, "HSE06 against r²SCAN": {"on_each_member's_sign": {"agree": 2, "disagree": 0}, "on_each_pair's_order": {"agree": 1, "disagree": 0}, "mean_difference": 0.01, "mean_absolute_difference_as_percent_of_the_mean_size": 2.0, "mean_absolute_difference_in_changes_between_members_as_percent_of_their_mean_size": 9.1}, "PBEsol against r²SCAN": {"on_each_member's_sign": {"agree": 2, "disagree": 0}, "on_each_pair's_order": {"agree": 1, "disagree": 0}, "mean_difference": -0.035, "mean_absolute_difference_as_percent_of_the_mean_size": 7.0, "mean_absolute_difference_in_changes_between_members_as_percent_of_their_mean_size": 4.5}}}, {"quantity": "shift from free CCTBA's C bonded to 3 H and C, in eV", "methods_and_checks": ["Plane-wave PAW DFT in VASP 6.6.1, as the difference of total energies with and without a core hole, corrected on a surface for the hole's periodic images. Each functional takes the same structure, which r²SCAN+rVV10 in our DFT code relaxed, mostly from a learned potential's proposal. Each element's binding energies are tied to one measured line, so the functionals' agreement on their size shows little, and it's their changes between members that test them. The runs have a frozen core, and on our test molecules r²SCAN's 2p shifts of Al, Si, P and S were on average 6 to 7% larger than all-electron PySCF's, by up to 0.6 eV, and some metals' were off by as large a share or more. A small shift whose initial- and final-state parts nearly cancel can be off by a larger one. A member with unlike atoms of an element gives the sort that its note names. Unless the quantity names an element, that atom can be of another element from one member to the next, as the one that binds comes first. Outside metals each face has its own zero, its vacuum level, so a change of binding energy between faces includes that of their potentials, and spectra wouldn't show it as it stands. Members can differ in their site and coverage, and their own records have the known errors."], "members": [{"member": "α-cristobalite SiO₂(101) with 4.9 single silanols per nm²", "note": "1s of C in CCTBA (which has no bond to the surface), bonded to 3 H and C; counted from free CCTBA's C bonded to 3 H and C; its sort is unchecked against measurements", "r²SCAN": -0.64, "HSE06": -0.62, "PBEsol": -0.67}, {"member": "amorphous SiO₂ with 4.1 OH per nm²", "note": "1s of C in CCTBA (which has no bond to the surface), bonded to 3 H and C; counted from free CCTBA's C bonded to 3 H and C; its sort is unchecked against measurements", "r²SCAN": -1.16, "HSE06": -1.15, "PBEsol": -1.21}], "agreement": {"margin": 0.1, "all methods": {"on_each_member's_sign": {"agree": 2, "disagree": 0}, "on_each_pair's_order": {"agree": 1, "disagree": 0}}, "HSE06 against r²SCAN": {"on_each_member's_sign": {"agree": 2, "disagree": 0}, "on_each_pair's_order": {"agree": 1, "disagree": 0}, "mean_difference": 0.015, "mean_absolute_difference_as_percent_of_the_mean_size": 1.7, "mean_absolute_difference_in_changes_between_members_as_percent_of_their_mean_size": 1.9}, "PBEsol against r²SCAN": {"on_each_member's_sign": {"agree": 2, "disagree": 0}, "on_each_pair's_order": {"agree": 1, "disagree": 0}, "mean_difference": -0.04, "mean_absolute_difference_as_percent_of_the_mean_size": 4.4, "mean_absolute_difference_in_changes_between_members_as_percent_of_their_mean_size": 3.8}}}, {"quantity": "shift from free CCTBA's C bonded to 4 C, in eV", "methods_and_checks": ["Plane-wave PAW DFT in VASP 6.6.1, as the difference of total energies with and without a core hole, corrected on a surface for the hole's periodic images. Each functional takes the same structure, which r²SCAN+rVV10 in our DFT code relaxed, mostly from a learned potential's proposal. Each element's binding energies are tied to one measured line, so the functionals' agreement on their size shows little, and it's their changes between members that test them. The runs have a frozen core, and on our test molecules r²SCAN's 2p shifts of Al, Si, P and S were on average 6 to 7% larger than all-electron PySCF's, by up to 0.6 eV, and some metals' were off by as large a share or more. A small shift whose initial- and final-state parts nearly cancel can be off by a larger one. A member with unlike atoms of an element gives the sort that its note names. Unless the quantity names an element, that atom can be of another element from one member to the next, as the one that binds comes first. Outside metals each face has its own zero, its vacuum level, so a change of binding energy between faces includes that of their potentials, and spectra wouldn't show it as it stands. Members can differ in their site and coverage, and their own records have the known errors."], "members": [{"member": "α-cristobalite SiO₂(101) with 4.9 single silanols per nm²", "note": "1s of C in CCTBA (which has no bond to the surface), bonded to 4 C; counted from free CCTBA's C bonded to 4 C; its sort is unchecked against measurements", "r²SCAN": -0.46, "HSE06": -0.45, "PBEsol": -0.49}, {"member": "amorphous SiO₂ with 4.1 OH per nm²", "note": "1s of C in CCTBA (which has no bond to the surface), bonded to 4 C; counted from free CCTBA's C bonded to 4 C; its sort is unchecked against measurements", "r²SCAN": -0.86, "HSE06": -0.85, "PBEsol": -0.9}], "agreement": {"margin": 0.1, "all methods": {"on_each_member's_sign": {"agree": 2, "disagree": 0}, "on_each_pair's_order": {"agree": 1, "disagree": 0}}, "HSE06 against r²SCAN": {"on_each_member's_sign": {"agree": 2, "disagree": 0}, "on_each_pair's_order": {"agree": 1, "disagree": 0}, "mean_difference": 0.01, "mean_absolute_difference_as_percent_of_the_mean_size": 1.5, "mean_absolute_difference_in_changes_between_members_as_percent_of_their_mean_size": 0.0}, "PBEsol against r²SCAN": {"on_each_member's_sign": {"agree": 2, "disagree": 0}, "on_each_pair's_order": {"agree": 1, "disagree": 0}, "mean_difference": -0.035, "mean_absolute_difference_as_percent_of_the_mean_size": 5.3, "mean_absolute_difference_in_changes_between_members_as_percent_of_their_mean_size": 2.5}}}]}